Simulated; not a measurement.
{"formula": "ScAgSn", "space_group": "P-62m", "property": "Bader charges", "method": {"name": "r²SCAN, with Bader's analysis of the density", "program": "our DFT code", "known_error": "In our tests on over 100 crystals, our DFT code's and VASP's mean charges of an element differed by 0.01 e in the median, and by about 0.3 e at most, in perchlorates, where our DFT code's match a calculation with all the electrons."}, "notes": ["Sites are numbered by element in the order of the structure's list, and are given only where an element's atoms differ by 0.05 e or more.", "A Bader charge is not an oxidation state: in a salt it's usually smaller, and in an alloy it also counts how the atoms share the space.", "Our own script averages the atoms' charges, and gives any maximum of the density on a bond between two like atoms of a non-metal or metalloid to those atoms.", "Electrons between the atoms, as in an electride, count as an atom's unless the density has a maximum there.", "The values leave out spin–orbit coupling.", "The remaining notes are on the crystal's structure and ground state.", "A real form can lie above another if it is made at high pressure or temperature. DFT can also misrank two forms, as r²SCAN puts rutile above anatase, and hcp Co above bcc."], "caution": "The crystal's structure or ground state is in some doubt; see the notes after the results.", "structure": {"cell": {"a": 7.154, "c": 4.326}, "sites": [["Sc", "3f", 0.4314, 0, 0], ["Ag", "3g", 0.7523, 0, 0.5], ["Sn", "1a", 0, 0, 0], ["Sn", "2d", "1/3", "2/3", 0.5]], "relaxed_in": "r²SCAN", "starting_structure": "a measured one from the Crystallography Open Database"}, "values": {"mean_charges_e": {"Sc": 1.52, "Ag": -0.57, "Sn": -0.95}, "charges_of_unlike_sites_e": {"Sn1": -0.53, "Sn2": -1.17}, "mean_basin_volumes_Å3": {"Sc": 13.0, "Ag": 22.1, "Sn": 28.8}}, "ground_state": {"method": "r²SCAN", "program": "our DFT code", "energy_above_hull_meV_per_atom": 8, "magnetic_order": "none"}, "notes_on_the_results": {"notes": ["The remaining notes are on the crystal's structure and ground state.", "The crystal's relaxation began in space group Ima2 with 18 atoms in the primitive cell, and ended within 0.03 Å of the higher symmetry of space group P-62m.", "The crystal lies 8 meV per atom above another structure of this formula, one built by analogy with a form of LuAgSn, in space group P6_3mc."]}, "run_times": {"this_property": ["Our DFT code, r²SCAN single point with Bader charges (9 atoms, 588 k-points): 30 s on 4 vCPUs (AMD EPYC)."]}}